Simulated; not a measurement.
{"formula": "Fe5Co3", "space_group": "I4/mmm", "property": "orbital make-up of the electronic states", "method": {"name": "r²SCAN, with Löwdin's projections of the states", "program": "our DFT code", "known_error": "In our tests on 61 crystals, our DFT code and VASP agreed within 0.05 eV on a centre and 1 point on a share nine times in ten, but another choice of orbitals often changes a share by 10 to 60% of itself, and typically moves a centre by 0.1 eV, or by 0.3 for an early metal's d and 0.7 for a metal's p."}, "notes": ["Our DFT code projects the states on free atoms' orbitals, made orthogonal by Löwdin's method, and our own script averages over energy, so counts and shares are approximate.", "A shell's centre is the mean energy of the middle 80% of its filled states, over all its element's atoms, and its marks are the means around their 10% and 90% points. Its count includes its share of the bonds, so a formally empty shell has one too.", "Energies are from the Fermi level, and states are counted down to −12 eV. A shell may have gaps between its marks, so its centre is a mean and needn't be a level. Weight in a distant band can pull a mark far out, and the centre too.", "Densities of states are of both spins, and are converged to about 5%, except beside narrow peaks and in dips. Those at the Fermi level are averaged over about 0.1 eV, so beside a steep edge they take in its tail.", "The rest of the states lies in shells that aren't named, such as most elements' outer s, or in no orbital, as between the atoms. Most metals' empty p shells aren't projected on, so their neighbours' counts and shares take in part of that weight.", "The remaining notes are on the crystal's structure and ground state.", "r²SCAN puts the magnetic metals Cr, Fe and Co too low in energy beside many of their compounds, so one that has been made can seem unstable, most of all where that element is among its competing phases.", "r²SCAN can give a metal moments that are too large, or that the real one lacks, and can choose the wrong order."], "values": {"filled_shells": {"Fe 3d": {"electrons_per_atom": 6.7, "centre_eV": -2.85, "lower_mark_eV": -5.0, "upper_mark_eV": -1.1}, "Co 3d": {"electrons_per_atom": 7.8, "centre_eV": -2.67, "lower_mark_eV": -4.8, "upper_mark_eV": -1.2}}, "states_at_the_fermi_level_per_eV_per_atom": 0.23, "mean_states_per_eV_per_atom_in_ranges_from_the_fermi_level": {"−1.5 to 0 eV": 0.95, "−0.3 to 0 eV": 0.37, "0 to 0.3 eV": 0.2, "0 to 1.5 eV": 0.7}, "shares_at_the_fermi_level_percent": {"Fe 3d": 43, "Co 3d": 24, "the rest": 33}, "states_at_the_fermi_level_per_eV_per_atom_of_its_element": {"Fe 3d": 0.16, "Co 3d": 0.15}}, "structure": {"cell": {"a": 4.007, "c": 11.352}, "sites": [["Fe", "2a", 0, 0, 0], ["Fe", "8g", 0, 0.5, 0.1254], ["Co", "2b", 0, 0, 0.5], ["Co", "4e", 0, 0, 0.2503]], "relaxed_in": "r²SCAN", "starting_structure": "a calculated one from the Alexandria database"}, "ground_state": {"method": "r²SCAN", "program": "our DFT code", "energy_above_hull_meV_per_atom": 2, "magnetic_order": "ferromagnetic"}, "notes_on_the_results": {"notes": ["Within 1.5 eV of the Fermi level the density of states, per eV and atom and averaged over about 0.1 eV, is highest (1.97) at the lower end of that range. Within 1.5 eV of the Fermi level it is lowest (0.19) at +0.10 eV."]}, "run_times": {"this_property": ["Our DFT code, r²SCAN single point with density of states (8 atoms, 9×9×9 k-mesh, 17×17×17 k-mesh for the density of states, spin-polarised): 58 s on 16 vCPUs (Intel Xeon)."]}}